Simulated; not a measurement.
{"title": "On fluorinated monoclinic ZrO₂(-111), with 18.0 F per nm², one Zr atom takes 4 CH₃COO in exchange for the surface's halide", "sort": "ligand exchange", "process": "A model of a step in thermal atomic layer etching. Materials and reagents are varied systematically, so this pair needn't be a known or workable etch.", "surface": "fluorinated monoclinic ZrO₂(-111), with 18.0 F per nm². The reacting atom is one of the top Zr atoms, chosen for its bonds to F. As prepared it has 5 F and 3 O as neighbours, of which 1 F is terminal. But the starting surface here is a rebuilt form that a search found, 0.85 eV below the prepared one in r²SCAN+rVV10, in which the Zr atom has already come out onto the surface, 6.4 Å from its site, and has 6 F as neighbours. An O and an F have also traded sites 8 Å from that atom, which gives 0.2 eV of that gain.", "notation": "Each energy is that of its equation's right side less the left, so it's negative where energy is released. What isn't in square brackets is a gas.", "series": [{"series": "On fluorides and fluorinated surfaces, a metal atom takes 4 CH₃COO in exchange for the surface's halide", "what_changes": "the surface", "here": "fluorinated monoclinic ZrO₂(-111), with 18.0 F per nm²"}, {"series": "On fluorinated monoclinic ZrO₂(-111), with 18.0 F per nm², one Zr atom takes 4 of an anionic ligand in exchange for the surface's halide", "what_changes": "the ligand", "here": "CH₃COO"}, {"series": "On fluorinated monoclinic ZrO₂(-111), with 18.0 F per nm², one Zr atom takes one CH₃COO after another", "what_changes": "their number", "here": 4}, {"series": "On fluorides and fluorinated surfaces, a metal atom takes as many CH₃COO as its valence", "what_changes": "the surface", "here": "fluorinated monoclinic ZrO₂(-111), with 18.0 F per nm²"}], "method": {"slab": "The slab was cut from the bulk crystal, with 3 trilayers, of which the lowest is held. Some of the top layer's O were each exchanged for two F, at places that were sought with the learned potential PET-MAD and ranked in r²SCAN+rVV10. That layer is an oxyfluoride, with about a quarter of the F below the surface. Its back has the same ending, which is held too. For this record DFT relaxed all but the 48 held atoms of the slab's 132 (Zr₃₆O₄₈F₄₈), in a periodic cell of 11.97 by 12.18 Å at 114° (1.33 nm²) that is 30 Å high.", "dft": "Plane-wave PAW DFT in our DFT code, with a cutoff of 570 eV (around which the plane waves fade out), the Γ point alone, Gaussian smearing of 0.02 eV and a dipole correction. Each gas is one molecule in a box, at the same cutoff. Structures were converged on r²SCAN+rVV10's own forces, to 0.03 eV/Å unless a doubt says otherwise, by our optimiser, in which a learned potential only chooses the next point. Each energy is then a single point with a search for lower electronic states, magnetic ones included. The values in HSE06-D3(BJ), rev-vdW-DF2, RPBE and ωB97M-V are such single points on r²SCAN+rVV10's structures, and not those methods' own minima or saddles. RPBE has no dispersion term, so can put a state that dispersion binds, as it does a large adsorbed molecule, far too high.", "search": "Each changed surface was searched with the potential PET-MAD-S 1.6, learned from r²SCAN without spin, with D3(BJ) added, in 432 to 768 relaxations from random starts, short hot dynamics, ligands placed anew and hops of anions. Only forms in which every ligand is whole and bonded to the reacting atom, and no other metal atom has moved by over 1.6 Å, were counted. Those counts include a deeper search, from new starts and with more moves of anions, for the starting surface, the surface with 3 CH₃COO on its Zr atom and 3 F fewer, the surface with 4 CH₃COO on its Zr atom and 4 F fewer and the surface without its Zr atom and 4 F. The prepared surface stays the start unless DFT puts another form over 0.1 eV lower. For the surface with 4 CH₃COO on its Zr atom and 4 F fewer, DFT also relaxed a form that was found from another start, or on the matching slab of Hf. A further search began from a form of the state before that DFT had relaxed. The vacancy was also searched without the limit on moves, which found nothing over 0.1 eV below the given form. More starts were then made from these states' forms and their relatives' (with other ligands, or more or fewer, on this slab or a like one), and most were first relaxed and ranked with a second learned potential. Such a start led DFT to the given form of [the starting surface] and [the surface without its Zr atom and 4 F]. This record's counts and times leave out that ranking, and the starts that weren't kept. Molecules' shapes and spins were searched with the learned potential OrbMol-v2. DFT relaxed the lowest one or few of each, and its own lowest is given. A lower form may exist."}, "known_errors": ["This sort missed our check against the temperatures at which chlorosilanes and TiCl₄ begin to etch fluoride powders, which tests only an order. Over 17 cases, the energy of an atom's whole removal from one flat face in r²SCAN+rVV10 put 28 of 38 like pairs (74%) in the measured order, where the mark was 75% and chance gives 50%. Those cases rest on seven slabs, and no other ligand or sort of surface was tested.", "A search with twice the effort and another seed led DFT to a form of one of the changed surfaces over 0.1 eV lower in 11 of 46 repeated cases (by up to 1.33 eV). Those repeats were made without any deeper search. On halides, slabs with 1.5 to 2.1 times the atoms changed 12 cases' energies by 0.076 eV on average (2.1% of their mean size), and by at most 0.22. VASP, on the same structures and where it found the same total moments, changed 26 cases' energies by 0.035 eV on average (1.3% of their mean size), and by at most 0.18. A finer k-mesh changed 24 cases' energies by 0.007 eV on average (0.2% of their mean size), and by at most 0.08.", "With two or more ligands on the atom, one search alone can miss a far lower form. ", "Molecules and crystals passed our check of the changes between like cases, against measured or tabulated enthalpies, which include the vibrations that these energies lack. r²SCAN+rVV10's mean errors, with their shares of the enthalpies' mean size, were 0.17 eV (5%) for 19 sublimations of halides, 0.10 eV (9%) for 13 gaseous dimers and adducts, 0.31 eV (33%) for 9 gas reactions that each exchange two to four F for Cl (half of it from InF₃ alone) and 0.33 eV (35%) for 4 reactions that form gaseous acetylacetonates. In the first two groups its values mostly lie above the enthalpies. On r²SCAN+rVV10's structures the four shares were 4, 8, 50 and 52% in HSE06-D3(BJ); 11, 10, 39 and 46% in rev-vdW-DF2; 43, 42, 41 and 53% in RPBE; 4, 5, 35 and 24% in ωB97M-V.", "Energies are electronic ones, extrapolated to no smearing, with no zero-point, thermal or entropy terms and no spin–orbit coupling. They hold for this slab and coverage, and the slab's size wasn't varied for this case.", "These are differences between minima. No barrier was calculated, nor any decomposition of the ligands, and each gas is the one written molecule, though some would condense or form larger ones."], "doubts": ["Some of these results are doubtful; see the notes after them."], "values": [{"quantity": "energy to take up the last ligand from its acid", "definition": "[the surface with 3 CH₃COO on its Zr atom and 3 F fewer] + CH₃COOH → [the surface with 4 CH₃COO on its Zr atom and 4 F fewer] + HF", "eV": {"r²SCAN+rVV10": -0.34, "HSE06-D3(BJ)": -0.36, "rev-vdW-DF2": -0.22, "RPBE": 0.54, "ωB97M-V": -0.42}, "agreement": "The 4 methods with dispersion agree on the sign, and span 0.20 eV, or 59% of r²SCAN+rVV10's value. RPBE, without dispersion, has the opposite sign to r²SCAN+rVV10."}, {"quantity": "energy for the atom to leave with its ligands", "definition": "[the surface with 4 CH₃COO on its Zr atom and 4 F fewer] → [the surface without its Zr atom and 4 F] + Zr(CH₃COO)₄", "eV": {"r²SCAN+rVV10": 4.76, "HSE06-D3(BJ)": 4.77, "rev-vdW-DF2": 3.88, "RPBE": 0.17, "ωB97M-V": 5.11}, "agreement": "The 4 methods with dispersion agree on the sign, and span 1.23 eV, or 26% of r²SCAN+rVV10's value. RPBE, without dispersion, has the same sign as r²SCAN+rVV10."}, {"quantity": "energy for the atom to leave as its plain halide", "definition": "[the starting surface] → [the surface without its Zr atom and 4 F] + ZrF₄", "eV": {"r²SCAN+rVV10": 2.66, "HSE06-D3(BJ)": 2.46, "rev-vdW-DF2": 2.09, "RPBE": 0.89, "ωB97M-V": 2.71}, "agreement": "The 4 methods with dispersion agree on the sign, and span 0.62 eV, or 23% of r²SCAN+rVV10's value. RPBE, without dispersion, has the same sign as r²SCAN+rVV10."}, {"quantity": "energy of the whole removal from this site", "definition": "[the starting surface] + 4 CH₃COOH → [the surface without its Zr atom and 4 F] + Zr(CH₃COO)₄ + 4 HF", "eV": {"r²SCAN+rVV10": 3.03, "HSE06-D3(BJ)": 2.97, "rev-vdW-DF2": 2.75, "RPBE": 2.43, "ωB97M-V": 3.04}, "agreement": "The 4 methods with dispersion agree on the sign, and span 0.29 eV, or 10% of r²SCAN+rVV10's value. RPBE, without dispersion, has the same sign as r²SCAN+rVV10."}], "notes": ["With 3 CH₃COO, 1 of the surface's own O has changed site. That state's energy includes this, on which the methods can differ much.", "With 3 CH₃COO, the Zr atom has moved 5.7 Å from its place in the rebuilt surface.", "With 4 CH₃COO, 1 of the surface's own O has changed site. That state's energy includes this, on which the methods can differ much.", "With 4 CH₃COO, the Zr atom has moved 5.7 Å from its place in the rebuilt surface."], "states": {"about": "All of these are r²SCAN+rVV10's, unless a key names another method. An atom's number is its place in the cell, and a bonded neighbour is any atom within about 1.3 times the sum of the covalent radii. A slab's gap and edges are those of the whole thin slab at its k-points, surface states and underside included, so they aren't the material's own. Where a molecule has no bound empty level, its LUMO is a state of its box. The dipole is the whole cell's, and is positive where its positive end is on top. Numbers differ from state to state. Positions are those of the reacting atom, its ligands and their bonded neighbours, or of the atoms around a vacancy, with the vacuum along +z.", "each": [{"state": "the starting surface", "formula": "Zr₃₆O₄₈F₄₈", "other_starts_relaxed_by_dft_lie_higher_by_eV": [0.19, 0.33, 0.33, 0.37, 0.37, 0.43, 0.43, 0.85], "bonded_neighbours_Å": {"Zr112": "F128 1.89, F131 1.89, F95 1.90, F124 2.22, F130 2.22, F127 2.24"}, "bonds_that_tie_it_to_the_surface_Å": {"Zr112": [2.22, 2.22, 2.24]}, "bader_charges_e": {"Zr112": 2.82}, "gap_eV": {"r²SCAN+rVV10": 4.6, "HSE06-D3(BJ)": 5.74}, "band_edges_from_the_vacuum_eV": {"r²SCAN+rVV10": {"highest_filled": -9.79, "lowest_empty": -5.18}, "HSE06-D3(BJ)": {"highest_filled": -10.65, "lowest_empty": -4.91}}, "dipole_e_Å": -0.2, "positions_Å": "F95 0.27 -3.77 18.82; Zr112 -0.48 -2.16 18.16; F124 -1.20 -0.70 16.65; F127 0.88 -2.41 16.40; F128 -1.99 -1.82 19.26; F130 -1.85 -3.40 16.92; F131 0.73 -0.84 18.77"}, {"state": "the surface with 3 CH₃COO on its Zr atom and 3 F fewer", "formula": "Zr₃₆C₆H₉O₅₄F₄₅", "other_starts_relaxed_by_dft_lie_higher_by_eV": [0.44, 0.44, 0.45, 0.52, 1.56, 1.56, 1.69, 1.75], "bonded_neighbours_Å": {"Zr111": "F101 1.91, F120 2.09, F117 2.13, O133 2.06, O144 2.07, O137 2.08"}, "bonds_that_tie_it_to_the_surface_Å": {"Zr111": [2.09, 2.13]}, "ligands'_bonds_to_metal_atoms_Å": ["CH₃COO: O130–Zr103 2.17, O133–Zr111 2.06", "CH₃COO: O137–Zr111 2.08, O140–Zr102 2.15", "CH₃COO: O144–Zr111 2.07, O147–Zr104 2.16"], "rise_from_its_starting_place_Å": -0.38, "bader_charges_e": {"Zr111": 2.83, "O130": -1.28, "O133": -1.28, "O137": -1.27, "O140": -1.28, "O144": -1.28, "O147": -1.27, "sum over the ligands": -1.93}, "gap_eV": {"r²SCAN+rVV10": 4.56, "HSE06-D3(BJ)": 5.71}, "dipole_e_Å": 1.21}, {"state": "the surface with 4 CH₃COO on its Zr atom and 4 F fewer", "formula": "Zr₃₆C₈H₁₂O₅₆F₄₄", "other_starts_relaxed_by_dft_lie_higher_by_eV": [0.43, 0.43, 0.5, 0.5, 0.62, 2.04, 2.08, 2.15, 2.17], "bonded_neighbours_Å": {"Zr111": "F100 1.91, F116 2.12, F125 2.22, O129 2.12, O143 2.15, O153 2.15, O136 2.18"}, "bonds_that_tie_it_to_the_surface_Å": {"Zr111": [2.12, 2.22]}, "ligands'_bonds_to_metal_atoms_Å": ["CH₃COO: O129–Zr111 2.12, O132–Zr103 2.16", "CH₃COO: O136–Zr111 2.18, O139–Zr102 2.07", "CH₃COO: O143–Zr111 2.15, O146–Zr104 2.10", "CH₃COO: O150–Zr106 2.15, O153–Zr111 2.15"], "rise_from_its_starting_place_Å": -0.43, "bader_charges_e": {"Zr111": 2.85, "O129": -1.28, "O132": -1.28, "O136": -1.27, "O139": -1.28, "O143": -1.27, "O146": -1.3, "O150": -1.28, "O153": -1.27, "sum over the ligands": -2.65}, "gap_eV": {"r²SCAN+rVV10": 4.36, "HSE06-D3(BJ)": 5.57}, "band_edges_from_the_vacuum_eV": {"r²SCAN+rVV10": {"highest_filled": -7.58, "lowest_empty": -3.22}, "HSE06-D3(BJ)": {"highest_filled": -8.49, "lowest_empty": -2.92}}, "dipole_e_Å": 1.23, "positions_Å": "F100 0.02 3.37 19.58; Zr102 -1.82 -0.18 14.77; Zr103 4.60 3.34 14.75; Zr104 -1.28 7.03 14.71; Zr106 -4.31 2.02 14.69; Zr111 0.47 3.43 17.73; F116 0.74 2.45 15.87; F125 1.67 4.75 16.39; O129 2.50 2.94 18.12; C130 3.76 2.93 17.94; C131 4.61 2.42 19.05; O132 4.32 3.35 16.89; H133 5.58 2.09 18.67; H134 4.76 3.24 19.76; H135 4.10 1.61 19.57; O136 0.09 1.31 18.07; C137 -0.29 0.18 17.71; C138 0.04 -1.00 18.57; O139 -0.95 -0.02 16.64; H140 1.08 -1.25 18.37; H141 -0.58 -1.86 18.31; H142 -0.06 -0.72 19.62; O143 0.06 5.49 18.19; C144 0.06 6.67 17.76; C145 0.73 7.74 18.55; O146 -0.49 7.00 16.66; H147 0.76 7.48 19.60; H148 0.25 8.71 18.37; H149 1.76 7.81 18.17; O150 -3.66 3.24 16.34; C151 -2.75 3.55 17.16; C152 -3.16 4.25 18.42; O153 -1.52 3.34 16.93; H154 -3.14 5.32 18.21; H155 -2.46 4.04 19.23; H156 -4.18 3.98 18.69"}, {"state": "CH₃COOH", "formula": "C₂H₄O₂", "bonded_neighbours_Å": {"H1": "O2 0.97"}, "bader_charges_e": {"H1": 0.59, "O5": -1.23}}, {"state": "HF", "formula": "HF", "bonded_neighbours_Å": {"H1": "F2 0.92"}, "bader_charges_e": {"H1": 0.72, "F2": -0.72}}, {"state": "the surface without its Zr atom and 4 F", "formula": "Zr₃₅O₄₈F₄₄", "other_starts_relaxed_by_dft_lie_higher_by_eV": [0.06, 0.09, 0.1, 0.12, 0.15, 1.17, 1.21, 1.3, 1.33, 1.37], "bonded_neighbours_Å": {"F123": "Zr105 1.89", "F126": "Zr111 1.89", "F121": "Zr102 1.89", "Zr105": "F123 1.89, F99 2.23, O92 2.12, O109 2.15, O89 2.19, O86 2.23, O79 2.25", "F124": "Zr106 1.90", "Zr112": "F127 1.88, F117 2.12, F100 2.24, F114 2.41, O85 2.06, O109 2.15, O89 2.16", "Zr106": "F124 1.90, F119 2.19, O88 2.11, O108 2.13, O85 2.16, O91 2.25, O80 2.30"}, "gap_eV": {"r²SCAN+rVV10": 4.55, "HSE06-D3(BJ)": 5.69}, "dipole_e_Å": 0.01, "positions_Å": "Zr105 8.45 9.46 14.56; Zr106 14.61 13.20 14.60; Zr112 11.37 10.92 15.24; F121 5.50 10.90 16.69; F123 8.24 9.57 16.44; F124 14.81 12.93 16.47; F126 4.81 7.33 17.01"}, {"state": "Zr(CH₃COO)₄", "formula": "ZrC₈H₁₂O₈", "bonded_neighbours_Å": {"Zr1": "8 O at 2.21 to 2.21, C24 2.57, C10 2.57, C3 2.57, C17 2.58"}, "bader_charges_e": {"Zr1": 2.71, "O2": -1.23, "O5": -1.25, "O9": -1.23, "O12": -1.25, "O16": -1.23, "O19": -1.25, "O23": -1.23, "O26": -1.25}, "homo_lumo_gap_eV": {"r²SCAN+rVV10": 4.83, "HSE06-D3(BJ)": 6.17}, "positions_Å": "Zr1 10.17 9.61 10.42; O2 11.65 8.42 9.29; C3 10.91 8.42 8.26; C4 11.31 7.73 7.00; O5 9.79 9.03 8.33; H6 11.22 8.42 6.17; H7 10.62 6.91 6.82; H8 12.33 7.36 7.08; O9 8.03 9.15 10.68; C10 8.29 7.98 11.10; C11 7.22 7.05 11.54; O12 9.52 7.63 11.16; H13 7.03 7.23 12.60; H14 6.29 7.26 11.00; H15 7.53 6.02 11.41; O16 11.78 9.36 11.92; C17 11.12 10.00 12.78; C18 11.64 10.21 14.16; O19 9.97 10.46 12.45; H20 12.70 9.97 14.21; H21 11.46 11.24 14.47; H22 11.09 9.56 14.84; O23 9.23 11.51 9.81; C24 10.36 12.03 9.55; C25 10.48 13.41 9.01; O26 11.40 11.32 9.76; H27 11.36 13.89 9.41; H28 9.58 13.98 9.22; H29 10.60 13.33 7.92"}, {"state": "ZrF₄", "formula": "ZrF₄", "bonded_neighbours_Å": {"Zr1": "F5 1.90, F3 1.90, F2 1.90, F4 1.90"}, "bader_charges_e": {"Zr1": 2.75, "F5": -0.69}}]}, "notes_on_the_results": {"doubts": ["In the surface with 3 CH₃COO on its Zr atom and 3 F fewer, 3 atoms that lay over 6 Å from the site have moved by over 0.9 Å, so its energy includes a wider rearrangement, and may depend on the cell.", "In the surface with 4 CH₃COO on its Zr atom and 4 F fewer the ligands come within 2.9 Å of their periodic images, so its energy is that of a crowded layer.", "In the surface with 4 CH₃COO on its Zr atom and 4 F fewer, 5 atoms that lay over 6 Å from the site have moved by over 0.9 Å, so its energy includes a wider rearrangement, and may depend on the cell."]}, "run_times": ["r²SCAN+rVV10 relaxation in our DFT code, with the learned potential PET-MAD choosing the steps, 67 runs (127 to 156 atoms): 41 to 341 s each on 16 vCPUs (AMD EPYC, AMD EPYC 9755, Intel Xeon, Intel Xeon Platinum 8259CL).", "r²SCAN+rVV10 single point in our DFT code, with a search for lower electronic states, 67 runs (127 to 156 atoms): 79 to 818 s each on 16 vCPUs (AMD EPYC, AMD EPYC 9755, Intel Xeon, Intel Xeon 6975P-C).", "search for low forms with the learned potential PET-MAD and D3(BJ), 18 runs (127 to 156 atoms): 934 to 5,855 s each on 16 vCPUs (AMD EPYC, Intel Xeon).", "search for low forms with the learned potential PET-MAD and D3(BJ), 2 runs (132 atoms): 2,909 to 4,368 s each on 32 vCPUs (AMD EPYC, Intel Xeon).", "rev-vdW-DF2 single point in our DFT code, with a search for lower electronic states, 5 runs (127 to 156 atoms): 92 to 159 s each on 16 vCPUs (AMD EPYC 9755).", "RPBE single point in our DFT code, with a search for lower electronic states, 5 runs (127 to 156 atoms): 53 to 94 s each on 16 vCPUs (AMD EPYC, AMD EPYC 9755).", "HSE06-D3(BJ) single point in our DFT code, with a search for lower electronic states, 5 runs (127 to 156 atoms): 18 to 23 s each on one H100.", "ωB97M-V single point in our DFT code, with a search for lower electronic states, 5 runs (127 to 156 atoms): 46 to 65 s each on one H100.", "search for a molecule's low forms with the learned potential OrbMol-v2, 4 runs (2 to 29 atoms): 13 to 194 s each on 8 vCPUs (AMD EPYC, Intel Xeon).", "r²SCAN+rVV10 relaxation of a molecule in our DFT code, with the learned potential OrbMol-v2 choosing the steps, 4 runs (2 to 29 atoms): 12 to 80 s each on 16 vCPUs (AMD EPYC, Intel Xeon).", "r²SCAN+rVV10 single point of a molecule in our DFT code, with a search for lower electronic states, 3 runs (2 to 8 atoms): 32 to 44 s each on 8 vCPUs (AMD EPYC).", "rev-vdW-DF2 single point of a molecule in our DFT code, with a search for lower electronic states, 3 runs (2 to 8 atoms): 18 to 25 s each on 8 vCPUs (AMD EPYC).", "RPBE single point of a molecule in our DFT code, with a search for lower electronic states, 3 runs (2 to 8 atoms): 9 to 12 s each on 8 vCPUs (AMD EPYC).", "HSE06-D3(BJ) single point of a molecule in our DFT code, with a search for lower electronic states, 2 runs (2 to 8 atoms): 19 to 28 s each on 8 vCPUs (AMD EPYC).", "ωB97M-V single point of a molecule in our DFT code, with a search for lower electronic states, 2 runs (2 to 8 atoms): 66 to 117 s each on 8 vCPUs (AMD EPYC).", "r²SCAN+rVV10 single point of a molecule in our DFT code, with a search for lower electronic states (29 atoms): 64 s on 16 vCPUs (AMD EPYC).", "rev-vdW-DF2 single point of a molecule in our DFT code, with a search for lower electronic states (29 atoms): 46 s on 16 vCPUs (AMD EPYC).", "RPBE single point of a molecule in our DFT code, with a search for lower electronic states (29 atoms): 28 s on 16 vCPUs (AMD EPYC).", "HSE06-D3(BJ) single point of a molecule in our DFT code, with a search for lower electronic states (29 atoms): 137 s on 16 vCPUs (Intel Xeon).", "a run of our DFT code that needed more memory (29 atoms): 333 s on 16 vCPUs (Intel Xeon).", "ωB97M-V single point of a molecule in our DFT code, with a search for lower electronic states (29 atoms): 597 s on 32 vCPUs (Intel Xeon).", "HSE06-D3(BJ) single point of a molecule in our DFT code, with a search for lower electronic states (5 atoms): 12 s on one H200.", "ωB97M-V single point of a molecule in our DFT code, with a search for lower electronic states (5 atoms): 14 s on one H200."]}